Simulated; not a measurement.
{"formula": "SmNi2P2", "space_group": "I4/mmm", "property": "plasma frequency and Fermi velocity", "method": {"name": "r²SCAN", "program": "Our DFT code and BoltzTraP2 26.3.1", "known_error": "In our tests on 28 metals, its plasma frequencies missed the measured ones by 13% in the median and were mostly too high, most of all in the magnets Fe and FeSn, at 1.7 and 2.6 times the measured."}, "notes": ["BoltzTraP2 interpolated the bands from 264 irreducible k-points. The sums over the Fermi surface are at 300 K, without spin–orbit coupling. The plasma frequency is Drude's, unscreened. All electrons are taken to have one mean free path λ, which isn't calculated. Correlations that make electrons heavier are left out.", "The remaining notes are on the crystal's structure and ground state.", "Sm is calculated as trivalent, with its 4f electrons held in the core, so their moment and levels are left out. Its PAW file is pslibrary's, regenerated with an added f projector that was set by agreement with VASP."], "values": {"plasma_frequency_eV": 4.36, "rms_fermi_velocity_1e5_m_per_s": 5.58, "resistivity_times_mean_free_path_1e-16_ohm_m2": 14.7, "lowest_plasma_frequency_eV": 4.14, "highest_plasma_frequency_eV": 4.77, "resistivity_times_mean_free_path_along_best_axis_1e-16_ohm_m2": 12.1, "resistivity_times_mean_free_path_along_worst_axis_1e-16_ohm_m2": 16.5}, "structure": {"cell": {"a": 3.908, "c": 9.408}, "sites": [["Sm", "2a", 0, 0, 0], ["Ni", "4d", 0, 0.5, 0.25], ["P", "4e", 0, 0, 0.3728]], "relaxed_in": "r²SCAN", "starting_structure": "a calculated one from the Materials Project"}, "ground_state": {"method": "r²SCAN", "program": "our DFT code", "energy_above_hull_meV_per_atom": 0, "magnetic_order_without_4f_moments": "none"}, "notes_on_the_results": {"notes": ["The plasma frequency is 4.14 eV in the ab plane and 4.77 along c, with a root mean square of 4.36.", "The resistivity times λ is 16.5 × 10⁻¹⁶ Ω m² in the ab plane and 12.1 along c, with a harmonic mean of 14.7."]}, "run_times": {"this_property": ["Our DFT code, r²SCAN single point with band energies, 3 runs (5 atoms, 600 k-points): from 8 s (bands at 100 k-points) to 12 s (bands at 320 k-points) on 4 vCPUs (AMD EPYC), summing to 31 s.", "BoltzTraP2, band interpolation and Boltzmann transport, 2 runs (5 atoms, 4 bands): 5 s (100 irreducible k-points) and 6 s (264 irreducible k-points) on 4 vCPUs (Intel Xeon).", "Together these used 2.8 vCPU-minutes."]}}